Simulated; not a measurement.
{"formula": "KLa2NbO6", "space_group": "C2/m", "property": "electronic permittivity and Born charges", "method": {"name": "HSE06 perturbation theory, with the ions held, on the structure from r²SCAN", "program": "dft", "known_error": "In our tests of HSE06 on 19 crystals without moments, the electronic permittivity was typically 2% from the measured one, and at worst 35% too low."}, "notes": ["The indices and the reflectance, at normal incidence, hold well below the gap and above the vibrations, and the polarisability is by Clausius and Mossotti's relation. A single permittivity is a mean over directions, and the single index and the reflectance follow from the mean electronic permittivity. The principal indices are listed lowest first, and the birefringence is their spread.", "Tensors have x along a and y in the plane of a and b, and a Born tensor is that of the atom at its site's listed position, with a row for each direction of the field. An element's sites are numbered in the structure's order.", "The structure's stability wasn't tested in HSE06.", "The remaining notes are on the crystal's structure and ground state.", "In a wide-gap oxide of Ti, V, Nb, Ta, Mo or W, the gap in r²SCAN is typically 0 to 15% below the measured edge of absorption, by our tests."], "structure": {"cell": {"a": 12.763, "b": 5.788, "c": 8.9, "beta": 106.1}, "sites": [["K", "4i", 0.1149, 0, 0.4818], ["La", "4i", 0.1299, 0, 0.9279], ["La", "4i", 0.4105, 0, 0.7931], ["Nb", "4i", 0.3411, 0, 0.2973], ["O", "4g", 0, 0.2524, 0], ["O", "4i", 0.3224, 0, 0.4942], ["O", "8j", 0.0489, 0.2702, 0.7058], ["O", "8j", 0.2375, 0.2307, 0.1691]], "relaxed_in": "r²SCAN", "starting_structure": "a calculated one from the Materials Project"}, "values": {"electronic_permittivity": 3.67, "refractive_index": 1.92, "principal_refractive_indices": [1.895, 1.923, 1.929], "birefringence": 0.034, "reflectance_below_the_gap": 0.099, "electronic_polarisability_Å3_per_formula_unit": 17.8, "electronic_permittivity_tensor": [[3.7, 0, -0.01], [0, 3.72, 0], [-0.01, 0, 3.59]], "born_charges_e": [{"site": "K", "mean": 1.27, "tensor": [[1.23, 0, 0.12], [0, 1.33, 0], [-0.02, 0, 1.25]]}, {"site": "La1", "mean": 3.97, "tensor": [[3.74, 0, -0.34], [0, 4.47, 0], [-0.23, 0, 3.7]]}, {"site": "La2", "mean": 4.16, "tensor": [[4.62, 0, -0.41], [0, 3.62, 0], [0.32, 0, 4.23]]}, {"site": "Nb", "mean": 4.81, "tensor": [[4.93, 0, 0.76], [0, 5.24, 0], [0.08, 0, 4.26]]}, {"site": "O1", "mean": -2.62, "tensor": [[-2.58, 0, 0.2], [0, -2.85, 0], [-0.1, 0, -2.42]]}, {"site": "O2", "mean": -2.11, "tensor": [[-1.41, 0, 0.56], [0, -0.99, 0], [0.84, 0, -3.93]]}, {"site": "O3", "mean": -2.28, "tensor": [[-2.71, -0.53, 0.19], [-0.55, -2.61, 0.4], [0.06, 0.29, -1.52]]}, {"site": "O4", "mean": -2.46, "tensor": [[-2.55, 0.69, -0.64], [0.62, -2.8, 0.57], [-0.51, 0.45, -2.02]]}]}, "ground_state": {"method": "r²SCAN", "program": "dft", "energy_above_hull_meV_per_atom": 0, "magnetic_order": "none"}, "run_times": {"this_property": ["HSE06 single point (20 atoms, 15 k-points): 14 s on 16 vCPUs (Intel Xeon).", "HSE06 DFPT permittivity and Born charges with their ground state (20 atoms, 15 k-points, further k-points of its own for the field's response): 2.5 min on 16 vCPUs (Intel Xeon).", "Together these used 44 vCPU-minutes."]}}